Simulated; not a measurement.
{"series": "Films of RhTe (space group P6_3/mmc) with diffuse faces", "what_changes": "the face and the current's direction", "about": "These values are gathered from the members' own records, and the series may have further members that aren't given here. A pair of members is compared in the methods that have both. The methods disagree on it if two put it in opposite orders, each by more than any stated margin, and it's otherwise too close to tell if one is within that margin. Signs are counted likewise. A percentage is null where the mean size is within the margin. Agreement between methods doesn't show that they're right.", "quantities": [{"quantity": "the resistivity at 10 nm and 295 K, in µΩ cm", "methods_and_checks": ["Plane-wave PAW DFT, on perfect crystals, each at its functional's own 0 K lattice. Each film or square line is a flawless single crystal at 295 K, with the bulk's bands, and with walls that are assumed to scatter every electron diffusely. Grain boundaries, liners, surface states and confinement are left out, so the narrowest widths only show that model's limit. It's solved in the relaxation-time approximation, in which each state takes the transport time of the nearest patch of the Fermi surface in the bulk's full Boltzmann solution for scattering by phonons. A mean is over 192 evenly spread orientations, as for long grains in series. This model passed its lab check on elemental metals' films. With diffuse faces the main method differed from 16 measured rises in resistivity of thin single-crystal films, of 6 elemental metals and nearly all from one laboratory, by 39% on average (12 too low), where our limit for passing is 50%, and gave about half of the one magnet's. It differed from 12 less certain values by a factor of 1.5 on average. An earlier study of this model missed a stricter limit on more films. Lines are unchecked. No compound has a firm check. The indices count a conventional cell whose a, b and c are 4.02, 4.02 and 5.71 Å."], "members": [{"member": "(0001), with the current along [11-20]", "r²SCAN": 37.0, "PBEsol": 30.3, "RPBE": 35.4, "r²SCAN with spin–orbit coupling": 39.6}, {"member": "(0001), with the current at right angles to [11-20]", "r²SCAN": 37.0, "PBEsol": 30.3, "RPBE": 35.4, "r²SCAN with spin–orbit coupling": 39.6}, {"member": "(10-10), with the current along [-12-10]", "r²SCAN": 32.9, "PBEsol": 27.5, "RPBE": 32.4, "r²SCAN with spin–orbit coupling": 35.6}, {"member": "(10-10), with the current at right angles to [-12-10]", "r²SCAN": 24.2, "PBEsol": 22.3, "RPBE": 25.8, "r²SCAN with spin–orbit coupling": 28.2}, {"member": "(11-20), with the current along [0001]", "r²SCAN": 24.5, "PBEsol": 22.5, "RPBE": 26.1, "r²SCAN with spin–orbit coupling": 28.6}, {"member": "(11-20), with the current at right angles to [0001]", "r²SCAN": 33.8, "PBEsol": 27.9, "RPBE": 32.8, "r²SCAN with spin–orbit coupling": 36.6}, {"member": "(10-11), with the current along [-12-10]", "r²SCAN": 34.3, "PBEsol": 28.4, "RPBE": 33.4, "r²SCAN with spin–orbit coupling": 37.0}, {"member": "(10-11), with the current at right angles to [-12-10]", "r²SCAN": 25.7, "PBEsol": 22.9, "RPBE": 26.8, "r²SCAN with spin–orbit coupling": 29.3}], "agreement": {"margin": 0.3, "all methods": {"on_each_member's_sign": {"agree": 8, "disagree": 0}, "on_each_pair's_order": {"agree": 26, "disagree": 0, "too_close_to_tell": 2}}, "PBEsol against r²SCAN": {"on_each_member's_sign": {"agree": 8, "disagree": 0}, "on_each_pair's_order": {"agree": 26, "disagree": 0, "too_close_to_tell": 2}, "mean_difference": -4.66, "mean_absolute_difference_as_percent_of_the_mean_size": 15.0, "mean_absolute_difference_in_changes_between_members_as_percent_of_their_mean_size": 37.4}, "RPBE against r²SCAN": {"on_each_member's_sign": {"agree": 8, "disagree": 0}, "on_each_pair's_order": {"agree": 26, "disagree": 0, "too_close_to_tell": 2}, "mean_difference": -0.162, "mean_absolute_difference_as_percent_of_the_mean_size": 4.0, "mean_absolute_difference_in_changes_between_members_as_percent_of_their_mean_size": 25.2}, "r²SCAN with spin–orbit coupling against r²SCAN": {"on_each_member's_sign": {"agree": 8, "disagree": 0}, "on_each_pair's_order": {"agree": 26, "disagree": 0, "too_close_to_tell": 2}, "mean_difference": 3.14, "mean_absolute_difference_as_percent_of_the_mean_size": 10.1, "mean_absolute_difference_in_changes_between_members_as_percent_of_their_mean_size": 11.4}}}]}